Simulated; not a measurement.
{"formula": "NaCdAlF6", "space_group": "Pnma", "property": "phonon spectrum", "method": {"name": "harmonic phonons by finite displacements in r²SCAN", "program": "The DFT code for the forces and phonopy 4.13 for the interpolation, with our own scripts for the force constants and sums", "known_error": "In our tests of r²SCAN on insulators without moments, the highest optical frequency at Γ, without any longitudinal shift, was typically 1.3% from the measured one (91 crystals) and the entropy at 298 K 1.2% (62), with nine in ten within about 6 and 4%, but one soft polar mode was 30% too low."}, "notes": ["The force constants are from frozen waves at 8 distinct wavevectors, on a superlattice that is at least 7 Å across.", "The LO–TO splitting is from Born charges and ε∞ found by perturbation theory with r²SCAN.", "The optical frequencies at Γ are without the shift of the longitudinal modes.", "On a superlattice under 10 Å across the displacements may be off by 5% or more, since it has few of the long waves on which they rest.", "The sums over the modes are given whether or not the crystal survives to each temperature, and leave out anharmonicity and thermal expansion.", "An instability between the calculated wavevectors could be missed, as could a weak one to a uniform strain.", "The Debye temperature is that of a Debye spectrum with the same mean frequency, and can lie far from the usual one, which rests on the sound waves.", "The dispersion's lines are in the reciprocal axes of the conventional cell, and run from Γ up to the wave that doubles the primitive cell. A point with * is interpolated, which is least sure for the lowest branches, and can make a real mode imaginary. At ζ = 0 the longitudinal modes have their shift for that direction. On a superlattice under 10 Å across, a low mode with * can be off by half or more, as one was in our test of HfVGe. Only the lowest and the highest modes are listed, and … stands for the rest.", "Wavevectors q are in the reciprocal axes of the conventional cell.", "The remaining notes are on the crystal's structure and ground state.", "The gap of a halide in r²SCAN is typically 25 to 35% too narrow, by our tests."], "structure": {"cell": {"a": 12.444, "b": 3.643, "c": 9.906}, "sites": [["Na", "4c", 0.086, 0.25, 0.175], ["Cd", "4c", 0.3799, 0.25, -0.0019], ["Al", "4c", 0.1638, 0.25, 0.8182], ["F", "4c", 0.0252, 0.25, 0.8529], ["F", "4c", 0.0415, 0.25, 0.4003], ["F", "4c", 0.1436, 0.25, 0.6366], ["F", "4c", 0.1988, 0.25, 0.9949], ["F", "4c", 0.3081, 0.25, 0.7847], ["F", "4c", 0.334, 0.25, 0.3114]], "relaxed_in": "r²SCAN", "starting_structure": "a measured one from the Crystallography Open Database"}, "values": {"has_imaginary_modes": false, "highest_frequency_cm-1": 712, "optical_frequencies_at_gamma_cm-1": [52, 56, 68, 72, 73, 78, 88, 88, 90, 95, 96, 98, 100, 106, 106, 115, 120, 138, 141, 142, 146, 148, 149, 150, 151, 152, 167, 168, 169, 180, 182, 189, 190, 191, 194, 195, 197, 209, 214, 214, 216, 226, 230, 230, 241, 244, 247, 247, 249, 252, 257, 259, 262, 262, 264, 270, 272, 273, 274, 288, 290, 296, 303, 308, 312, 314, 330, 337, 344, 347, 348, 352, 353, 364, 366, 367, 371, 396, 398, 400, 403, 406, 415, 422, 427, 428, 431, 444, 455, 528, 528, 530, 532, 578, 585, 614, 614, 614, 615, 624, 639, 648, 653, 678, 700], "highest_longitudinal_frequency_at_gamma_cm-1": 712, "frequencies_at_zone_boundary_cm-1": {"q = (1/2, 0, 0)": [33, 33, 33, 33, 61, 61, 78, 78, 81, 81, 88, 88, 92, 92, 93, 93, 103, 103, 125, 125, 140, 140, 143, 143, 146, 146, 154, 154, 163, 163, 175, 175, 180, 180, 192, 192, 193, 193, 196, 196, 210, 210, 219, 219, 230, 230, 239, 239, 244, 244, 251, 251, 252, 252, 261, 261, 262, 262, 272, 272, 274, 274, 291, 291, 299, 299, 309, 309, 333, 333, 345, 345, 350, 350, 351, 351, 366, 366, 369, 369, 399, 399, 404, 404, 414, 414, 427, 427, 431, 431, 447, 447, 529, 529, 532, 532, 582, 582, 614, 614, 614, 614, 635, 635, 667, 667, 707, 707], "q = (1/2, 0, 1/2)": [36, 36, 42, 42, 62, 62, 69, 69, 84, 84, 87, 87, 99, 99, 101, 101, 114, 114, 118, 118, 142, 142, 142, 142, 146, 146, 159, 159, 161, 161, 166, 166, 178, 178, 179, 179, 194, 194, 195, 195, 207, 207, 216, 216, 236, 236, 245, 245, 247, 247, 249, 249, 256, 256, 259, 259, 263, 263, 271, 271, 274, 274, 293, 293, 299, 299, 307, 307, 335, 335, 339, 339, 346, 346, 350, 350, 365, 365, 371, 371, 396, 396, 406, 406, 417, 417, 421, 421, 438, 438, 441, 441, 529, 529, 531, 531, 613, 613, 613, 613, 614, 614, 614, 614, 680, 680, 694, 694], "q = (0, 0, 1/2)": [39, 39, 43, 43, 62, 62, 67, 67, 72, 72, 95, 95, 96, 96, 104, 104, 110, 110, 124, 124, 141, 141, 142, 142, 148, 148, 156, 156, 160, 160, 167, 167, 174, 174, 187, 187, 193, 193, 196, 196, 205, 205, 218, 218, 229, 229, 245, 245, 246, 246, 252, 252, 256, 256, 262, 262, 262, 262, 271, 271, 272, 272, 293, 293, 308, 308, 308, 308, 328, 328, 342, 342, 346, 346, 351, 351, 365, 365, 369, 369, 394, 394, 405, 405, 415, 415, 425, 425, 434, 434, 447, 447, 528, 528, 531, 531, 603, 603, 614, 614, 614, 614, 640, 640, 663, 663, 694, 694], "q = (0, 1/2, 0)": [50, 50, 55, 55, 63, 63, 68, 68, 91, 91, 93, 93, 106, 106, 111, 111, 128, 128, 130, 130, 142, 142, 143, 143, 159, 159, 167, 167, 173, 173, 177, 177, 177, 177, 193, 193, 203, 203, 208, 208, 226, 226, 227, 227, 237, 237, 242, 242, 252, 252, 258, 258, 268, 268, 277, 277, 282, 282, 291, 291, 324, 324, 330, 330, 337, 337, 338, 338, 346, 346, 354, 354, 372, 372, 373, 373, 376, 376, 378, 378, 404, 404, 411, 411, 415, 415, 417, 417, 436, 436, 442, 442, 565, 565, 567, 567, 585, 585, 585, 585, 615, 615, 620, 620, 636, 636, 648, 648], "q = (0, 1/2, 1/2)": [52, 52, 56, 56, 61, 61, 67, 67, 95, 95, 101, 101, 108, 108, 109, 109, 123, 123, 128, 128, 132, 132, 137, 137, 152, 152, 160, 160, 176, 176, 177, 177, 195, 195, 200, 200, 204, 204, 210, 210, 226, 226, 228, 228, 235, 235, 240, 240, 245, 245, 259, 259, 276, 276, 278, 278, 281, 281, 285, 285, 327, 327, 327, 327, 336, 336, 336, 336, 346, 346, 352, 352, 372, 372, 373, 373, 378, 378, 380, 380, 404, 404, 411, 411, 413, 413, 417, 417, 436, 436, 443, 443, 563, 563, 563, 563, 586, 586, 589, 589, 615, 615, 620, 620, 636, 636, 648, 648], "q = (1/2, 1/2, 0)": [54, 54, 54, 54, 64, 64, 64, 64, 93, 93, 93, 93, 108, 108, 108, 108, 130, 130, 130, 130, 141, 141, 141, 141, 160, 160, 160, 160, 171, 171, 171, 171, 192, 192, 192, 192, 208, 208, 208, 208, 224, 224, 224, 224, 240, 240, 240, 240, 254, 254, 254, 254, 275, 275, 275, 275, 284, 284, 284, 284, 326, 326, 326, 326, 337, 337, 337, 337, 352, 352, 352, 352, 372, 372, 372, 372, 377, 377, 377, 377, 411, 411, 411, 411, 413, 413, 413, 413, 439, 439, 439, 439, 566, 566, 566, 566, 585, 585, 585, 585, 618, 618, 618, 618, 641, 641, 641, 641], "q = (1/2, 1/2, 1/2)": [56, 56, 56, 56, 63, 63, 63, 63, 97, 97, 97, 97, 111, 111, 111, 111, 123, 123, 123, 123, 135, 135, 135, 135, 153, 153, 153, 153, 183, 183, 183, 183, 192, 192, 192, 192, 209, 209, 209, 209, 225, 225, 225, 225, 237, 237, 237, 237, 256, 256, 256, 256, 272, 272, 272, 272, 285, 285, 285, 285, 328, 328, 328, 328, 335, 335, 335, 335, 351, 351, 351, 351, 372, 372, 372, 372, 379, 379, 379, 379, 411, 411, 411, 411, 412, 412, 412, 412, 439, 439, 439, 439, 563, 563, 563, 563, 587, 587, 587, 587, 618, 618, 618, 618, 641, 641, 641, 641]}, "dispersion_cm-1": {"(ζ, 0, 0)": {"ζ = 0": [0, 0, 0, 52, 56, 68, 72, 74, 78, 88, 89, 90, 95, 96, 97, 100, 106, "…", 648, 653, 678, 700, 712], "ζ = 1/4*": [17, 18, 33, 46, 48, 71, 73, 77, 79, 86, 88, 89, 94, 94, 96, "…", 647, 655, 676, 702, 711], "ζ = 1/2": [33, 33, 33, 33, 61, 61, 78, 78, 81, 81, 89, 89, 92, 92, 93, 93, 103, 103, 125, 125, 140, 140, 143, 143, 146, 146, 154, 154, 163, 163, 175, 175, "…", 614, 614, 615, 615, 635, 635, 667, 667, 707, 707]}, "(0, ζ, 0)": {"ζ = 0": [0, 0, 0, 52, 56, 68, 72, 73, 78, 88, 89, 90, 95, 96, 98, 100, 106, "…", 648, 653, 676, 678, 700], "ζ = 1/4*": [54, 56, 67, 69, 70, 71, 79, 79, 87, 88, 93, 97, 113, 114, 118, "…", 640, 644, 664, 664, 667], "ζ = 1/2": [50, 50, 55, 55, 63, 63, 68, 68, 91, 91, 93, 93, 106, 106, 111, 111, 128, 128, 130, 130, 142, 142, 143, 143, 159, 159, 167, 167, 173, 173, "…", 585, 585, 615, 615, 620, 620, 636, 636, 648, 648]}, "(0, 0, ζ)": {"ζ = 0": [0, 0, 0, 52, 56, 68, 72, 73, 78, 88, 90, 95, 96, 97, 99, 100, 106, "…", 648, 653, 669, 679, 700], "ζ = 1/4*": [21, 22, 35, 52, 55, 65, 68, 69, 75, 83, 88, 95, 96, 99, 104, "…", 645, 657, 668, 685, 699], "ζ = 1/2": [39, 39, 43, 43, 62, 62, 67, 67, 72, 72, 95, 95, 96, 96, 104, 104, 110, 110, 124, 124, 141, 141, 142, 142, 148, 148, 156, 156, 160, 160, "…", 614, 614, 615, 615, 640, 640, 663, 663, 694, 694]}}, "density_of_states": {"bin_width_cm-1": 40, "percent_of_modes": [0, 7, 8, 10, 9, 10, 9, 7, 7, 7, 8, 2, 2, 2, 3, 5, 3, 1]}, "mean_frequency_cm-1": 294, "mean_frequency_by_element_cm-1": {"Na": 177, "Cd": 138, "Al": 461, "F": 312}, "debye_temperature_of_the_mean_frequency_K": 564, "widest_gap_cm-1": 32, "branch_groups": [{"branches": 92, "range_cm-1": [0, 457], "kinetic_energy_percent": {"F": 68, "Cd": 13, "Na": 13}}, {"branches": 4, "range_cm-1": [489, 567], "kinetic_energy_percent": {"F": 63, "Al": 36}}, {"branches": 12, "range_cm-1": [577, 712], "kinetic_energy_percent": {"F": 56, "Al": 44}}], "zero_point_energy_meV_per_atom": 54.7, "vibrational_free_energy_meV_per_atom": {"50 K": 54, "100 K": 52, "200 K": 41, "298 K": 21, "600 K": -79, "1000 K": -269}, "vibrational_entropy_J_per_K_mol_atoms": {"50 K": 1.9, "100 K": 6.4, "200 K": 15.8, "298 K": 23.4, "600 K": 39.0, "1000 K": 51.4}, "isochoric_heat_capacity_J_per_K_mol_atoms": {"50 K": 3.9, "100 K": 9.8, "200 K": 17.2, "298 K": 20.6, "600 K": 23.7, "1000 K": 24.5}, "isochoric_specific_heat_at_298_K_J_per_g_K": 0.67, "mean_on_site_force_constant_N_per_m": {"Na": 47, "Cd": 171, "Al": 394, "F": 135}, "rms_displacement_along_one_axis_at_298_K_Å": {"Na": 0.129, "Cd": 0.094, "Al": 0.084, "F": 0.118}, "rms_displacement_along_one_axis_at_0_K_Å": {"Na": 0.069, "Cd": 0.039, "Al": 0.045, "F": 0.064}, "rms_displacement_by_axis_at_298_K_Å": {"Na": {"a": 0.136, "b": 0.128, "c": 0.124}, "Cd": {"a": 0.092, "b": 0.083, "c": 0.105}, "Al": {"a": 0.087, "b": 0.072, "c": 0.091}, "F": {"a": 0.117, "b": 0.117, "c": 0.119}}}, "ground_state": {"method": "r²SCAN", "program": "dft", "energy_above_hull_meV_per_atom": 0, "magnetic_order": "none"}, "notes_on_the_results": {"notes": ["The zone's boundary is listed only where a wave doubles the cell. The softest mode there has 45% of its kinetic energy on Cd and 39% on F."]}, "run_times": {"this_property": ["r²SCAN single point (36 atoms, 32 k-points): 28 s on 4 vCPUs (AMD EPYC).", "r²SCAN single point, 148 runs: from 10 s (36 atoms, 32 k-points) to 41 s (72 atoms, 16 k-points) on 16 vCPUs, summing to 58 min.", "r²SCAN DFPT permittivity and Born charges with their ground state (36 atoms, 20 k-points, further k-points of its own for the field's response): 25 s on 16 vCPUs (AMD EPYC).", "phonopy, phonon spectrum and thermal properties from given force constants (36 atoms): 7 s on 4 vCPUs (AMD EPYC).", "phonopy, phonon density of states from given force constants (36 atoms): 3 s on 4 vCPUs (AMD EPYC).", "phonopy, phonon dispersion from given force constants (36 atoms): 2 s on 4 vCPUs (AMD EPYC).", "Together these used 15 vCPU-hours."]}}